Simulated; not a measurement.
{"series": "A free film of a compound in the phase wurtzite (P6₃mc) with (10-10) faces, 6 layers of cations thick, at -2% biaxial strain, bare", "what_changes": "the compound", "about": "These values are gathered from the members' own records, and the series may have further members that aren't given here. A pair of members is compared in the methods that have both. The methods disagree on it if two put it in opposite orders, each by more than any stated margin, and it's otherwise too close to tell if one is within that margin. Signs are counted likewise. A percentage is null where the mean size is within the margin. Agreement between methods doesn't show that they're right.", "quantities": [{"quantity": "the mean surface energy of its two faces, in J/m²", "methods_and_checks": ["Single points, in VASP unless another code is named, on r²SCAN+rVV10 structures that the learned potential PET-MAD searched, at 0 K with static nuclei. One-shot HSE06 is HSE06's energy and levels on r²SCAN+rVV10's orbitals, without self-consistency. r²SCAN+rVV10's bare surface energies, as means over Wulff shapes, against 17 measured on oxides, nearly all by calorimetry on powders: 28% off on average (our mark is 25%), and 7 are too large in size; the changes between them are 79% off (mark 50%), and 37 of 49 go the right way. This missed our marks. The measurements disagree too: monoclinic ZrO2 has 3.45 J/m² by its heat of solution (Radha et al., 2009), and 1.93 by that of adsorbing water (Drazin and Castro, 2015). r²SCAN+rVV10's shifts of the outer atoms, against 18 from diffraction on TiO2, Al2O3, MgO and ZnO: 64% off on average (our mark is 40%), and 12 are too large in size; 16 of 18 have the right sign. This missed our marks. A search with twice the effort, from another seed, found a lower form, by over 0.02 J/m², in 0 of 40 bare films that keep their phase. The largest gain was 0.00 J/m², or 0% of their mean surface energy. The records give the forms so found, but a film with no such start may have missed as much."], "members": [{"member": "AlN", "r²SCAN+rVV10": 2.828, "r²SCAN": 2.626, "PBEsol": 2.523, "LDA": 2.643, "one-shot HSE06": 2.542, "HSE06": 2.536}, {"member": "GaN", "r²SCAN+rVV10": 2.239, "r²SCAN": 2.01, "PBEsol": 1.902, "LDA": 2.059, "one-shot HSE06": 1.932}, {"member": "ZnO", "r²SCAN+rVV10": 1.403, "r²SCAN": 1.223, "PBEsol": 1.099, "LDA": 1.241, "one-shot HSE06": 1.114}], "agreement": {"margin": 0.02, "all methods": {"on_each_member's_sign": {"agree": 3, "disagree": 0}, "on_each_pair's_order": {"agree": 3, "disagree": 0}}, "r²SCAN against r²SCAN+rVV10": {"on_each_member's_sign": {"agree": 3, "disagree": 0}, "on_each_pair's_order": {"agree": 3, "disagree": 0}, "mean_difference": -0.204, "mean_absolute_difference_as_percent_of_the_mean_size": 9.4, "mean_absolute_difference_in_changes_between_members_as_percent_of_their_mean_size": 3.4}, "PBEsol against r²SCAN+rVV10": {"on_each_member's_sign": {"agree": 3, "disagree": 0}, "on_each_pair's_order": {"agree": 3, "disagree": 0}, "mean_difference": -0.315, "mean_absolute_difference_as_percent_of_the_mean_size": 14.6, "mean_absolute_difference_in_changes_between_members_as_percent_of_their_mean_size": 2.3}, "LDA against r²SCAN+rVV10": {"on_each_member's_sign": {"agree": 3, "disagree": 0}, "on_each_pair's_order": {"agree": 3, "disagree": 0}, "mean_difference": -0.176, "mean_absolute_difference_as_percent_of_the_mean_size": 8.1, "mean_absolute_difference_in_changes_between_members_as_percent_of_their_mean_size": 1.6}, "one-shot HSE06 against r²SCAN+rVV10": {"on_each_member's_sign": {"agree": 3, "disagree": 0}, "on_each_pair's_order": {"agree": 3, "disagree": 0}, "mean_difference": -0.294, "mean_absolute_difference_as_percent_of_the_mean_size": 13.6, "mean_absolute_difference_in_changes_between_members_as_percent_of_their_mean_size": 1.5}}}, {"quantity": "the film's energy over the compound's usual crystal, in meV per cation", "methods_and_checks": ["Single points, in VASP unless another code is named, on r²SCAN+rVV10 structures that the learned potential PET-MAD searched, at 0 K with static nuclei. One-shot HSE06 is HSE06's energy and levels on r²SCAN+rVV10's orbitals, without self-consistency. r²SCAN+rVV10's bare surface energies, as means over Wulff shapes, against 17 measured on oxides, nearly all by calorimetry on powders: 28% off on average (our mark is 25%), and 7 are too large in size; the changes between them are 79% off (mark 50%), and 37 of 49 go the right way. This missed our marks. The measurements disagree too: monoclinic ZrO2 has 3.45 J/m² by its heat of solution (Radha et al., 2009), and 1.93 by that of adsorbing water (Drazin and Castro, 2015). r²SCAN+rVV10's shifts of the outer atoms, against 18 from diffraction on TiO2, Al2O3, MgO and ZnO: 64% off on average (our mark is 40%), and 12 are too large in size; 16 of 18 have the right sign. This missed our marks. A search with twice the effort, from another seed, found a lower form, by over 0.02 J/m², in 0 of 40 bare films that keep their phase. The largest gain was 0.00 J/m², or 0% of their mean surface energy. The records give the forms so found, but a film with no such start may have missed as much."], "members": [{"member": "AlN", "r²SCAN+rVV10": 458.3, "r²SCAN": 429.8, "PBEsol": 417.4, "LDA": 422.5, "one-shot HSE06": 415.1, "HSE06": 413.9}, {"member": "GaN", "r²SCAN+rVV10": 391.2, "r²SCAN": 359.0, "PBEsol": 334.8, "LDA": 343.0, "one-shot HSE06": 340.7}, {"member": "ZnO", "r²SCAN+rVV10": 245.9, "r²SCAN": 219.2, "PBEsol": 196.8, "LDA": 209.0, "one-shot HSE06": 205.0}], "agreement": {"margin": 3.0, "all methods": {"on_each_member's_sign": {"agree": 3, "disagree": 0}, "on_each_pair's_order": {"agree": 3, "disagree": 0}}, "r²SCAN against r²SCAN+rVV10": {"on_each_member's_sign": {"agree": 3, "disagree": 0}, "on_each_pair's_order": {"agree": 3, "disagree": 0}, "mean_difference": -29.1, "mean_absolute_difference_as_percent_of_the_mean_size": 8.0, "mean_absolute_difference_in_changes_between_members_as_percent_of_their_mean_size": 2.6}, "PBEsol against r²SCAN+rVV10": {"on_each_member's_sign": {"agree": 3, "disagree": 0}, "on_each_pair's_order": {"agree": 3, "disagree": 0}, "mean_difference": -48.8, "mean_absolute_difference_as_percent_of_the_mean_size": 13.4, "mean_absolute_difference_in_changes_between_members_as_percent_of_their_mean_size": 7.3}, "LDA against r²SCAN+rVV10": {"on_each_member's_sign": {"agree": 3, "disagree": 0}, "on_each_pair's_order": {"agree": 3, "disagree": 0}, "mean_difference": -40.3, "mean_absolute_difference_as_percent_of_the_mean_size": 11.0, "mean_absolute_difference_in_changes_between_members_as_percent_of_their_mean_size": 5.8}, "one-shot HSE06 against r²SCAN+rVV10": {"on_each_member's_sign": {"agree": 3, "disagree": 0}, "on_each_pair's_order": {"agree": 3, "disagree": 0}, "mean_difference": -44.9, "mean_absolute_difference_as_percent_of_the_mean_size": 12.3, "mean_absolute_difference_in_changes_between_members_as_percent_of_their_mean_size": 4.5}}}, {"quantity": "the film's gap, in eV", "methods_and_checks": ["Single points, in VASP unless another code is named, on r²SCAN+rVV10 structures that the learned potential PET-MAD searched, at 0 K with static nuclei. One-shot HSE06 is HSE06's energy and levels on r²SCAN+rVV10's orbitals, without self-consistency. The crystals' ionisation energies in HSE06, one-shot or self-consistent, against 9 from photoemission on oxides and GaN: 7% off on average (our mark is 10%), and 3 are too large in size; the changes between them are 71% off (mark 50%), and 24 of 27 go the right way. This missed our marks. A search with twice the effort, from another seed, found a lower form, by over 0.02 J/m², in 0 of 40 bare films that keep their phase. The largest gain was 0.00 J/m², or 0% of their mean surface energy. The records give the forms so found, but a film with no such start may have missed as much. One-shot gaps are wider than self-consistent ones by 10% in TiO2, 32% in CeO2, and within 5% of them in our other compounds that had both."], "members": [{"member": "AlN", "r²SCAN+rVV10": 3.23, "one-shot HSE06": 4.01, "HSE06": 4.0}, {"member": "GaN", "r²SCAN+rVV10": 1.92, "one-shot HSE06": 2.84}, {"member": "ZnO", "r²SCAN+rVV10": 1.04, "one-shot HSE06": 2.4}], "agreement": {"margin": 0.05, "all methods": {"on_each_member's_sign": {"agree": 3, "disagree": 0}, "on_each_pair's_order": {"agree": 3, "disagree": 0}}, "one-shot HSE06 against r²SCAN+rVV10": {"on_each_member's_sign": {"agree": 3, "disagree": 0}, "on_each_pair's_order": {"agree": 3, "disagree": 0}, "mean_difference": 1.02, "mean_absolute_difference_as_percent_of_the_mean_size": 49.4, "mean_absolute_difference_in_changes_between_members_as_percent_of_their_mean_size": 26.5}}}, {"quantity": "the crystal's ionisation energy through the film's faces, as their mean, in eV", "methods_and_checks": ["Single points, in VASP unless another code is named, on r²SCAN+rVV10 structures that the learned potential PET-MAD searched, at 0 K with static nuclei. One-shot HSE06 is HSE06's energy and levels on r²SCAN+rVV10's orbitals, without self-consistency. The crystals' ionisation energies in HSE06, one-shot or self-consistent, against 9 from photoemission on oxides and GaN: 7% off on average (our mark is 10%), and 3 are too large in size; the changes between them are 71% off (mark 50%), and 24 of 27 go the right way. This missed our marks. A search with twice the effort, from another seed, found a lower form, by over 0.02 J/m², in 0 of 40 bare films that keep their phase. The largest gain was 0.00 J/m², or 0% of their mean surface energy. The records give the forms so found, but a film with no such start may have missed as much. One-shot gaps are wider than self-consistent ones by 10% in TiO2, 32% in CeO2, and within 5% of them in our other compounds that had both."], "members": [{"member": "AlN", "r²SCAN+rVV10": 6.17, "one-shot HSE06": 6.74, "HSE06": 6.6}, {"member": "GaN", "r²SCAN+rVV10": 6.01, "one-shot HSE06": 6.57}, {"member": "ZnO", "r²SCAN+rVV10": 6.27, "one-shot HSE06": 7.33}], "agreement": {"margin": 0.05, "all methods": {"on_each_member's_sign": {"agree": 3, "disagree": 0}, "on_each_pair's_order": {"agree": 3, "disagree": 0}}, "one-shot HSE06 against r²SCAN+rVV10": {"on_each_member's_sign": {"agree": 3, "disagree": 0}, "on_each_pair's_order": {"agree": 3, "disagree": 0}, "mean_difference": 0.73, "mean_absolute_difference_as_percent_of_the_mean_size": 11.9, "mean_absolute_difference_in_changes_between_members_as_percent_of_their_mean_size": 192.3}}}, {"quantity": "the mean surface stress, in N/m", "methods_and_checks": ["Single points, in VASP unless another code is named, on r²SCAN+rVV10 structures that the learned potential PET-MAD searched, at 0 K with static nuclei. One-shot HSE06 is HSE06's energy and levels on r²SCAN+rVV10's orbitals, without self-consistency. It hasn't been checked against measurements. A search with twice the effort, from another seed, found a lower form, by over 0.02 J/m², in 0 of 40 bare films that keep their phase. The largest gain was 0.00 J/m², or 0% of their mean surface energy. The records give the forms so found, but a film with no such start may have missed as much."], "members": [{"member": "AlN", "r²SCAN+rVV10": -1.72}, {"member": "GaN", "r²SCAN+rVV10": -1.46}, {"member": "ZnO", "r²SCAN+rVV10": -1.44}]}, {"quantity": "the polar shift in the film's middle, as a percentage of the crystal's", "methods_and_checks": ["Single points, in VASP unless another code is named, on r²SCAN+rVV10 structures that the learned potential PET-MAD searched, at 0 K with static nuclei. One-shot HSE06 is HSE06's energy and levels on r²SCAN+rVV10's orbitals, without self-consistency. It hasn't been checked against measurements. A search with twice the effort, from another seed, found a lower form, by over 0.02 J/m², in 0 of 40 bare films that keep their phase. The largest gain was 0.00 J/m², or 0% of their mean surface energy. The records give the forms so found, but a film with no such start may have missed as much."], "members": [{"member": "AlN", "r²SCAN+rVV10": 100.0}, {"member": "GaN", "r²SCAN+rVV10": 100.0}, {"member": "ZnO", "r²SCAN+rVV10": 100.0}]}]}